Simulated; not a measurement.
{"formula": "Sb8Te9", "space_group": "R-3m", "property": "dilute substitutional solute", "of": {"solute": "Cu"}, "method": {"name": "r²SCAN+rVV10 supercell, relaxed in a fixed cell and corrected for its strain", "program": "dft", "known_error": "In pure non-magnetic metals, plain r²SCAN missed 22 measured heats of solution by 0.13 eV on average and up to 0.5, 32 changes of volume by 0.6 Å³ and up to 3.8, with transition metals' the worst, and 18 bindings with a vacancy by 0.07 eV and up to 0.2, and all three heats at saturation were 0.3 to 0.7 eV too high; no compound was checked."}, "notes": ["One atom of Cu took the place of one of Sb or Te in a supercell of 136 atoms that repeats every 11.4 Å, and the atoms were relaxed in the fixed cell. Each of nine unlike sites was calculated.", "An element's sites are numbered in the order in which the structure lists them.", "The values leave out spin–orbit coupling."], "caution": "Some of these results are doubtful; see the notes after them.", "values": {"heat_of_solution_from_its_element_eV": null, "heat_of_solution_at_saturation_eV": null, "change_of_volume_Å3_per_solute_atom": null}, "structure": {"cell": {"a": 4.293, "c": 103.94}, "sites": [["Sb", "6c", 0, 0, 0.1179], ["Sb", "6c", 0, 0, 0.174], ["Sb", "6c", 0, 0, 0.3523], ["Sb", "6c", 0, 0, 0.4133], ["Te", "3a", 0, 0, 0], ["Te", "6c", 0, 0, 0.0637], ["Te", "6c", 0, 0, 0.2343], ["Te", "6c", 0, 0, 0.2981], ["Te", "6c", 0, 0, 0.4676]], "relaxed_in": "r²SCAN+rVV10", "starting_structure": "a measured one from the Crystallography Open Database"}, "ground_state": {"method": "r²SCAN+rVV10", "program": "dft", "energy_above_hull_meV_per_atom": 0, "magnetic_order": "none"}, "notes_on_the_results": {"notes": ["With the Cu on Sb4, a check fails. It seems to shift the Fermi level of so small a supercell, which can make its energy far too high. So the numbers below are only as calculated, and none counts as a value.", "Its heat of solution on Sb1 is 0.26 eV, counted from fcc Cu (space group Fm-3m). That is for the growth of the host that favours the solute most, with a chemical potential, counted from the element at 0 K, of −0.02 eV for Sb, in equilibrium with solid Sb₂Te₃ from the Materials Project. The heat would be 0.26 eV on Sb4, 0.47 eV on Sb3, 1.51 eV on Sb2, 1.54 eV on Te3, 1.64 eV on Te1, 1.70 eV on Te2, 1.73 eV on Te5 and 1.82 eV on Te4, in the growth that favours each. None of the compounds of Cu that were calculated would form first in that growth, so the heat at saturation is the same. The higher the heat at saturation, the less dissolves.", "With the Cu on Sb1, relaxing moves the nearest atoms: 6 Te by 0.05 Å inwards on average. The Cu ends 1.05 Å off the site, and as nearest neighbours has 3 Te at 2.52 Å. By the cell's stress and the host's bulk modulus, each atom of Cu would shrink the crystal by 18.5 Å³, or 57% of a mean atom's volume. The Cu has next to no moment.", "On Sb3 the Cu would change the volume by −23.4 Å³, ends 1.15 Å off the site, and has 3 Te at 2.52 Å. On Sb2 it would change the volume by −15.1 Å³, ends 0.72 Å off the site, and has 3 Sb at 2.53 Å. On Te3 it would change the volume by −19.0 Å³, and has 6 Sb at 2.67 to 2.99 Å.", "No site between the atoms was calculated. Each cell was relaxed again after the Cu had been pushed 0.3 Å off its place, so that no symmetry could hold it. That gained no more than 0.02 eV. A lower form may still have been missed. Zero-point motion and the entropy of vibrations are left out.", "Only the neutral solute was calculated. The host's bands only touch or overlap slightly, so the real crystal may have a gap, and a charged solute may then cost less.", "The remaining notes are on the crystal's structure and ground state.", "The ground state's bands, in r²SCAN+rVV10, touch or overlap only slightly, and that functional can close a real gap.", "Spin–orbit coupling takes the ground state's density of states at the Fermi level from 0.01 to 0.03 per eV per atom."]}, "run_times": {"this_property": ["Choice of a supercell: 2 s on 16 vCPUs (AMD EPYC).", "r²SCAN+rVV10 single point (17 atoms, 120 k-points): 12 s on 16 vCPUs (AMD EPYC).", "r²SCAN+rVV10 single point, 23 runs: from 16 s (17 atoms, 120 k-points) to 14 min (136 atoms, 15 k-points, spin-polarised) on 16 vCPUs (AMD EPYC), summing to 1.8 h.", "r²SCAN+rVV10 relaxation in a fixed cell, 29 runs (136 atoms, 4 k-points): from 2.0 min (7 steps) to 9.2 min (spin-polarised, 8 steps) on 16 vCPUs, summing to 1.9 h.", "Together these used 59 vCPU-hours.", "Its runs, timed or not, include those on the perfect crystal, but not any shared ones behind its elements' energies and its competing phases."]}}